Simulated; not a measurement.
{"formula": "BiOS", "space_group": "I4/mmm", "property": "spin–orbit splittings at the band edges", "method": {"name": "r²SCAN with spin–orbit coupling", "program": "dft", "known_error": "In our tests on 11 semiconductors with no atom heavier than tellurium, r²SCAN's split-off energies were typically 5% under the measured ones (in Carrier and Wei, arXiv:cond-mat/0403409), while its gaps are usually too narrow, and its spin splittings have had only one test against measurement (Sakano et al., arXiv:1205.3005)."}, "notes": ["The bands, and so the gap, were made self-consistent with spin–orbit coupling, with no atom moved.", "The crystal has an inversion, which with time reversal keeps every level twofold, so no band's spins are split.", "Coordinates of k are in the reciprocal axes of the conventional cell.", "The remaining notes are on the crystal's structure and ground state.", "Without spin–orbit coupling, the gap in r²SCAN+rVV10 of a compound of Pb, Bi or Po can be far wider than the real one, as it is in PbTe and Bi₂Te₃.", "With spin–orbit coupling a gap in r²SCAN+rVV10 is usually too narrow, so it needn't be nearer the real one than the gap without."], "caution": "Some of these results are doubtful; see the notes after them.", "values": {"r²SCAN_gap_without_the_coupling_eV": 0.64, "r²SCAN_gap_with_the_coupling_eV": 0.51, "valence_top_at": "near k = (0.3, 0.19, 0.99)", "conduction_bottom_at": "Γ", "valence_spin_splitting_meV": 0, "valence_spin_splitting_coefficient_α_eV_Å": 0, "conduction_spin_splitting_meV": 0, "conduction_spin_splitting_coefficient_α_eV_Å": 0}, "structure": {"cell": {"a": 3.915, "c": 14.578}, "sites": [["Bi", "4e", 0, 0, 0.1629], ["O", "4d", 0, 0.5, 0.25], ["S", "4e", 0, 0, 0.4291]], "relaxed_in": "r²SCAN+rVV10", "starting_structure": "a calculated one from the Alexandria database"}, "ground_state": {"method": "r²SCAN+rVV10", "program": "dft", "energy_above_hull_meV_per_atom": 81, "magnetic_order": "none"}, "notes_on_the_results": {"notes": ["In so narrow a gap the coupling may have inverted the bands, which this calculation doesn't check.", "Without the coupling, neither edge is a threefold level that lies clear of the other bands, so no split-off energy is given."]}, "run_times": {"this_property": ["r²SCAN single point, 2 runs (6 atoms): 5 s (72 k-points) and 8 s (400 k-points) on 4 vCPUs (AMD EPYC).", "r²SCAN single point with band energies, 2 runs (6 atoms, 243 k-points): 6 s (bands at 19 k-points) and 9 s (bands at 128 k-points) on 4 vCPUs (AMD EPYC).", "r²SCAN+SOC single point with band energies (6 atoms, 147 k-points, with a search for the band edges over many further k-points): 7 s on 16 vCPUs (AMD EPYC).", "Together these used 3.7 vCPU-minutes."]}}